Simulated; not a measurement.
{"formula": "RuAsTe", "space_group": "P2_1/c", "property": "Mössbauer parameters", "of": {"nucleus": "99Ru"}, "method": {"name": "r²SCAN", "program": "dft", "known_error": "In our tests its isomer shifts missed 11 measured ones by 0.06 mm/s on average, of a range of 1.9."}, "notes": ["The parameters are for atoms at rest. Velocities are for the γ ray of 89.4 keV. The coupling is eQVzz, for the excited level's tabulated quadrupole moment Q of +231 mb (Stone, IAEA, INDC(NDS)-0833, 2021).", "The isomer shift is against Ru metal, from the density at the nucleus by a straight line that is fitted to the measured shifts of 11 sites. Four of those are complex ions, which we calculated in salts of our own choice. We haven't compared this nucleus's calculated couplings with measured ones.", "Spin–orbit coupling is left out, which can move the gradients at and beside Te. In our tests it moved some heavy elements' by next to nothing, and Bi's in Bi₂Se₃ by over half.", "The remaining notes are on the crystal's structure and ground state.", "A crystal with this formula and space group has been made, but this one began from another, predicted structure, and needn't have the same arrangement of atoms."], "caution": "The crystal's structure or ground state is in some doubt; see the notes after the results.", "structure": {"cell": {"a": 6.357, "b": 6.332, "c": 6.471, "beta": 113.44}, "sites": [["Ru", "4e", 0.2361, 0.0077, 0.2115], ["As", "4e", 0.3585, 0.1365, 0.6153], ["Te", "4e", 0.1629, 0.6283, 0.3144]], "relaxed_in": "r²SCAN", "starting_structure": "a guess, made by putting other elements into a known structure and scaling its cell"}, "values": {"sites": {"Ru": {"isomer_shift_mm_per_s": -0.48, "quadrupole_coupling_mm_per_s": -0.55, "Vzz_1e21_V_per_m2": -7.15, "asymmetry": 0.49, "Vzz_axis": "towards a neighbouring Te"}}}, "ground_state": {"method": "r²SCAN", "program": "dft", "energy_above_hull_meV_per_atom": 136, "magnetic_order": "none"}, "notes_on_the_results": {"notes": ["By Löwdin's projections, Ru's d orbitals hold 7.50 electrons, and dxy + dx²−y² − (dxz + dyz)/2 − dz² is −0.19, with z along the axis of Vzz. These counts move charge from anions to cations, so they compare only between sites with like neighbours, and to about 0.03 electron. A positive imbalance makes Vzz more positive, but uneven p orbitals, which aren't counted, often outweigh it.", "The remaining notes are on the crystal's structure and ground state.", "The crystal lies 136 meV per atom above another structure of this formula, one from the Materials Project in space group P2_1/c too but with its atoms arranged differently.", "In r²SCAN, a gap as narrow as this crystal's is often half the real one, or less."]}, "run_times": {"this_property": ["r²SCAN single point with electric field gradients (12 atoms, 180 k-points): 25 s on 4 vCPUs (AMD EPYC).", "r²SCAN single point (12 atoms, 180 k-points): 40 s on 4 vCPUs (AMD EPYC).", "Together these used 4.3 vCPU-minutes."]}}